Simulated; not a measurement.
{"formula": "Zr7O11N2", "space_group": "P1", "property": "relaxed structure and formation energy", "method": {"name": "r²SCAN", "program": "dft", "known_error": "On oxides and halides in our tests, it missed measured formation enthalpies by 0.07 eV per atom and volumes by 1% on average. Its competing phases and elements may have used any of our builds. Put on one zero, their energies agreed within 0.13 meV per atom in nine of ten, but about one magnetic run in fifty ended in another state."}, "notes": ["The hull is built from a list of measured and predicted phases of these elements, in the same method. Most of those were relaxed by a learned potential and then loosely by DFT, which in a few left the potential's cell as it was.", "In our tests the cohesive energies of 22 transition metals missed by 0.4 eV per atom on average, and a compound carries its elements' errors in proportion.", "A label such as Zr1 counts that element's sites, in the structure's order.", "The formation energy is relative to ω-Zr (lower in r²SCAN than its usual form), O₂ molecules and N₂ molecules.", "Our list of phases has no other structure of this formula, so none was compared.", "The relaxed crystal is itself among the listed phases, one from the Materials Project.", "The gap in r²SCAN is typically 20 to 30% too narrow, by our tests."], "values": {"formation_energy_eV_per_atom": -3.372, "energy_above_hull_meV_per_atom": 36, "cohesive_energy_eV_per_atom": 7.4, "band_gap_eV": 3.64, "gap_is_direct": false, "least_direct_gap_eV": 3.67, "density_g_per_cm3": 5.96, "volume_Å3_per_atom": 11.75, "magnetic_order": "none", "dimensions_of_bonding": 3, "is_polar": true, "nearest_neighbours_Å": {"Zr–O": 2.01, "Zr–N": 2.09}, "neighbours": {"Zr1, Zr4, Zr5, Zr7, Zr9, Zr11 and Zr14": "1 N at 2.09 to 2.19 Å and 6 O at 2.06 to 2.39 Å [more O from 3.07 Å]", "Zr2": "6 O (4 at 2.14 to 2.19 and 2 at 2.52 to 2.66 Å) and 2 N at 2.18 and 2.21 Å [distorted ZrO₆N₂ cube]", "Zr3": "7 O at 2.10 to 2.23 Å [1 more O at 2.90 Å]", "Zr6": "8 O at 2.07 to 2.57 Å", "Zr8": "7 O (5 at 2.07 to 2.26 and 2 at 2.55 to 2.70 Å) and 1 N at 2.24 Å", "Zr10": "3 O (1 at 2.04, 1 at 2.10 and 1 at 2.17 Å) and 3 N (1 at 2.17, 1 at 2.20 and 1 at 2.24 Å) [ZrO₃N₃ octahedron, angles 75 to 107°]", "Zr12": "5 O at 2.08 to 2.26 Å and 2 N at 2.17 and 2.26 Å", "Zr13": "6 O at 2.01 to 2.27 Å and 1 N at 2.21 Å", "O1, O7, O8, O18 and O19": "4 Zr at 2.13 to 2.23 Å", "O2, O4, O16, O20, O21 and O22": "4 Zr at 2.14 to 2.35 Å", "O3 and O9": "4 Zr at 2.11 to 2.52 Å", "O5 and O10": "3 Zr at 2.08 to 2.23 Å", "O6 and O11": "4 Zr (3 at 2.08 to 2.21 and 1 at 2.57 to 2.66 Å)", "O12 and O13": "4 Zr (3 at 2.07 to 2.27 and 1 at 2.55 to 2.70 Å)", "O14 and O15": "3 Zr at 2.01 to 2.26 Å", "O17": "4 Zr at 2.10 to 2.26 Å", "N1, N2 and N3": "4 Zr at 2.09 to 2.26 Å", "N4": "4 Zr (1 at 2.11, 2 at 2.17 and 1 at 2.18 Å)"}, "shortest_distances_of_other_pairs_Å": {"Zr–Zr": 3.32}, "lowest_mixture_of_other_formulas": [{"formula": "ZrO2", "space_group": "P2_1/c", "share_of_atoms": 0.75, "formation_energy_eV_per_atom": -3.742, "structure_is_from": "the Materials Project"}, {"formula": "Zr2ON2", "space_group": "P1", "share_of_atoms": 0.25, "formation_energy_eV_per_atom": -2.404, "structure_is_from": "the Materials Project"}], "energy_above_that_mixture_meV_per_atom": 36}, "structure": {"cell": {"a": 8.08, "b": 8.09, "c": 8.12, "alpha": 72.8, "beta": 72.28, "gamma": 72.46}, "sites": [["Zr", "1a", 0, 0, 0], ["Zr", "1a", 0.0128, 0.8403, 0.6352], ["Zr", "1a", 0.0834, 0.5769, 0.284], ["Zr", "1a", 0.1568, 0.3866, 0.9206], ["Zr", "1a", 0.2127, 0.1876, 0.5854], ["Zr", "1a", 0.3302, 0.9456, 0.2369], ["Zr", "1a", 0.3958, 0.6948, 0.8932], ["Zr", "1a", 0.4401, 0.5077, 0.5375], ["Zr", "1a", 0.5212, 0.317, 0.1823], ["Zr", "1a", 0.6052, 0.1012, 0.7932], ["Zr", "1a", 0.6917, 0.8857, 0.4111], ["Zr", "1a", 0.7474, 0.702, 0.0441], ["Zr", "1a", 0.8064, 0.491, 0.7146], ["Zr", "1a", 0.893, 0.2254, 0.3389], ["O", "1a", 0.1144, 0.0537, 0.4419], ["O", "1a", 0.1201, 0.144, 0.1164], ["O", "1a", 0.2007, 0.9408, 0.7674], ["O", "1a", 0.2087, 0.8007, 0.1162], ["O", "1a", 0.2517, 0.7353, 0.4468], ["O", "1a", 0.2734, 0.5959, 0.7648], ["O", "1a", 0.2855, 0.4717, 0.0779], ["O", "1a", 0.308, 0.4175, 0.392], ["O", "1a", 0.442, 0.0655, 0.4048], ["O", "1a", 0.4829, 0.1453, 0.0586], ["O", "1a", 0.5147, 0.871, 0.9381], ["O", "1a", 0.5668, 0.7644, 0.2734], ["O", "1a", 0.5793, 0.7004, 0.6296], ["O", "1a", 0.6401, 0.3881, 0.3508], ["O", "1a", 0.6489, 0.351, 0.6932], ["O", "1a", 0.7791, 0.1266, 0.1886], ["O", "1a", 0.8849, 0.7921, 0.1945], ["O", "1a", 0.9213, 0.6901, 0.509], ["O", "1a", 0.9503, 0.5985, 0.8249], ["O", "1a", 0.9504, 0.4746, 0.1572], ["O", "1a", 0.9843, 0.3671, 0.4853], ["O", "1a", 0.9962, 0.263, 0.8232], ["N", "1a", 0.3509, 0.2653, 0.7179], ["N", "1a", 0.6274, 0.5181, 0.9774], ["N", "1a", 0.7751, 0.0211, 0.5471], ["N", "1a", 0.8458, 0.9315, 0.8737]], "relaxed_in": "r²SCAN", "before_relaxation": {"source": "a calculated one from the Materials Project", "space_group": "P1", "cell": {"a": 8.158, "b": 8.182, "c": 8.202, "alpha": 73.16, "beta": 72.95, "gamma": 72.69}, "sites": [["Zr", "1a", 0, 0, 0], ["Zr", "1a", 0.0047, 0.8413, 0.6367], ["Zr", "1a", 0.0896, 0.5819, 0.2881], ["Zr", "1a", 0.1563, 0.3868, 0.923], ["Zr", "1a", 0.2114, 0.1848, 0.5872], ["Zr", "1a", 0.3214, 0.948, 0.2465], ["Zr", "1a", 0.3955, 0.6948, 0.8884], ["Zr", "1a", 0.4387, 0.4987, 0.5394], ["Zr", "1a", 0.5228, 0.3175, 0.1765], ["Zr", "1a", 0.6046, 0.098, 0.7938], ["Zr", "1a", 0.6884, 0.8834, 0.4107], ["Zr", "1a", 0.7485, 0.6997, 0.043], ["Zr", "1a", 0.8042, 0.489, 0.7144], ["Zr", "1a", 0.8902, 0.229, 0.3388], ["O", "1a", 0.109, 0.0493, 0.4473], ["O", "1a", 0.1153, 0.1463, 0.1219], ["O", "1a", 0.1966, 0.9381, 0.7664], ["O", "1a", 0.2127, 0.8065, 0.1088], ["O", "1a", 0.2431, 0.7264, 0.4396], ["O", "1a", 0.2745, 0.5918, 0.7615], ["O", "1a", 0.2851, 0.4779, 0.0768], ["O", "1a", 0.3142, 0.4077, 0.3902], ["O", "1a", 0.4366, 0.0599, 0.4061], ["O", "1a", 0.4758, 0.1468, 0.0551], ["O", "1a", 0.5267, 0.8643, 0.9166], ["O", "1a", 0.5638, 0.7752, 0.2616], ["O", "1a", 0.5758, 0.6937, 0.6222], ["O", "1a", 0.6418, 0.3967, 0.3422], ["O", "1a", 0.6552, 0.3454, 0.6829], ["O", "1a", 0.7758, 0.1281, 0.1875], ["O", "1a", 0.8871, 0.7936, 0.1969], ["O", "1a", 0.9131, 0.6899, 0.5137], ["O", "1a", 0.9514, 0.5962, 0.8258], ["O", "1a", 0.9532, 0.4773, 0.1582], ["O", "1a", 0.9908, 0.3679, 0.484], ["O", "1a", 0.9959, 0.2605, 0.8245], ["N", "1a", 0.3503, 0.2631, 0.719], ["N", "1a", 0.6287, 0.514, 0.9724], ["N", "1a", 0.7715, 0.022, 0.5456], ["N", "1a", 0.8445, 0.9296, 0.8752]]}}, "notes_on_the_results": {"notes": ["DFT reaches this structure both by itself and after a learned potential has taken the relaxation's first steps. No distortion of lower symmetry was looked for, except any that an order of spins or orbitals brings, so the crystal may be unstable against one.", "Through its 3 to 8 O and 0 to 3 N, each Zr shares edges with 4 to 11 Zr, and corners with 1 to 8 Zr.", "No moments survive from a start with parallel spins.", "The band gap is indirect, from the zone-boundary point k = (0.5, 0.5, 0) to the zone-boundary point k = (0, 0.5, 0). The least direct gap lies at the zone-boundary point k = (0, 0.5, 0). Here k is in the reciprocal axes of the conventional cell."]}, "run_times": {"relaxation_and_ground_state": ["The learned potential PET-MAD, first guess at the structure, which DFT may not use (40 atoms): 24 s on 4 vCPUs (AMD EPYC).", "r²SCAN single point, 3 runs (40 atoms): from 33 s (3×3×3 k-mesh, spin-polarised) to 51 s (96 k-points) on 16 vCPUs (AMD EPYC), summing to 2.2 min.", "r²SCAN relaxation, 2 runs (40 atoms): 17 s (12 k-points, 6 steps) and 37 s (3×3×3 k-mesh, 7 steps) on 16 vCPUs (AMD EPYC).", "r²SCAN single point with band energies, 3 runs (40 atoms, 3×3×3 k-mesh): from 22 s (bands at 15 k-points) to 80 s (bands at 119 k-points) on 16 vCPUs (AMD EPYC), summing to 2.8 min.", "Together these used 95 vCPU-minutes."]}}